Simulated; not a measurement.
{"formula": "Y6Sb5S", "space_group": "C2/m", "property": "Bader charges", "method": {"name": "r²SCAN+rVV10, with Bader's analysis of the density", "program": "our DFT code", "known_error": "In our tests on over 100 crystals, our DFT code's and VASP's mean charges of an element differed by 0.01 e in the median, and by about 0.3 e at most, in perchlorates, where our DFT code's match a calculation with all the electrons."}, "notes": ["A Bader charge is not an oxidation state: in a salt it's usually smaller, and in an alloy it also counts how the atoms share the space.", "Our own script averages the atoms' charges, and gives any maximum of the density on a bond between two like atoms of a non-metal or metalloid to those atoms.", "Electrons between the atoms, as in an electride, count as an atom's unless the density has a maximum there.", "The values leave out spin–orbit coupling."], "values": {"mean_charges_e": {"Y": 1.74, "Sb": -1.78, "S": -1.56}, "mean_basin_volumes_Å3": {"Y": 16.6, "Sb": 41.2, "S": 31.6}}, "structure": {"cell": {"a": 7.453, "b": 12.9, "c": 7.448, "beta": 109.48}, "sites": [["Y", "4i", 0.2591, 0, 0.7486], ["Y", "8j", 0.2424, 0.3383, 0.7433], ["Sb", "2a", 0, 0, 0], ["Sb", "4g", 0, 0.3296, 0], ["Sb", "4h", 0, 0.166, 0.5], ["S", "2d", 0, 0.5, 0.5]], "relaxed_in": "r²SCAN+rVV10", "starting_structure": "a calculated one from the Alexandria database"}, "ground_state": {"method": "r²SCAN+rVV10", "program": "our DFT code", "energy_above_hull_meV_per_atom": 16, "magnetic_order": "none"}, "run_times": {"this_property": ["Our DFT code, r²SCAN+rVV10 single point with Bader charges (12 atoms, 288 k-points): 30 s on 16 vCPUs (AMD EPYC)."]}}